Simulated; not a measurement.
{"step": "cyclo[CCCH2CHCHCHCHCH]* → cyclo[CCCH2CCHCHCHCH]* + H*", "face": "IrAl(110)", "about": "Part of a network of reactions for the thermal atomic layer deposition of IrAl on itself. The slab was cut from the crystal at rev-vdW-DF2's lattice (a = 3.006 Å), and is 6.5 Å thick, with its lowest 50% of atoms held and Al and Ir outermost. In rev-vdW-DF2 it had the lowest surface energy, by only 1 to 3%, of 8 endings of 5 low-index faces that aren't polar, each in its smallest cell, at chemical potentials midway between those of the film's equilibria with its two neighbouring solids. In rev-vdW-DF2's tests of this slab with Cl, CO and an adatom, a finer k-mesh than the energies' moved an energy of adsorption by up to 0.04 eV (2.2%), a wider cell (where the site was the same) by 0.02 eV (1.0%), and more held layers by 0.08 eV (4.1%), where the percentages are of those energies' mean size.", "method": "Plane-wave PAW DFT in our DFT code. rev-vdW-DF2 made the structures and vibrations, from starts that learned potentials proposed, and r²SCAN+rVV10, optB88-vdW and RPBE are single points on those structures. optB88-vdW is close kin to rev-vdW-DF2, so their agreement shows little, and RPBE has no dispersion, so it binds large fragments too weakly. A star marks what is adsorbed. Each fragment is alone in its cell on a clean face, where a film that grows is crowded and rough. Energies are electronic, with no zero-point energy unless they say so. The slab is Al32Ir32, with its lowest 32 atoms held, in a cell of 1.02 nm² by 22.5 Å, with a dipole correction. Its k-mesh is 2×2 shifted for structures and 3×3 for energies, which are extrapolated from a Gaussian smearing of 0.2 eV. Each energy had a search for lower electronic states. rev-vdW-DF2's also tested for a magnet, and the other methods have spin only where it found one. Wavenumbers are with the slab held still, so by the reduced mass the stretch of a bond to one of its atoms is too low, by up to about half where that atom is much the lighter. Reactants and products are each at their lowest found, and apart, from runs that aren't among those timed here. Atoms count as bonded within 1.22 times the sum of their covalent radii plus 0.1 Å, and hollows of different stacking aren't told apart.", "search": "The learned potential PET-MAD began 18 scans and 40 guesses with the bonds half made, and refined the lowest, which it also tried at 24 other places. Another learned potential climbed from 32 copies of the lowest tops. DFT tried 4 of the lowest paths, and a lower one may exist. Moves between sites and conformers are taken to be faster than the step. One calculator jumped between all these structures, which is the likely cause of any warning on its trajectory's energy.", "known_errors": ["Against 15 barriers of small molecules on Ru, Rh, Ir and NiAl, derived from measurements (three are those of functionals that match molecular beams, one of them RPBE), the mean absolute error was 0.41 eV (46% of the mean size) in rev-vdW-DF2, 0.50 (55%) in r²SCAN+rVV10, 0.35 (39%) in optB88-vdW and 0.16 (18%) in RPBE. On average rev-vdW-DF2 put the 7 from the gas 0.56 eV (77%) too low, the 5 splittings on the surface 0.29 eV (31%) too low and the 3 recombinations 0.28 eV (22%) too high. In rev-vdW-DF2, 29 differences between them of over 0.2 eV (0.87 on average) were 58% off, and 86% had the right sign. So rev-vdW-DF2 missed our pass mark (0.2 eV and 25%, with differences under 50% off and 85% right in sign). RPBE met it. Trends between faces are barely tested. No measured case had a halogen, a precursor or a large ligand, or was on Mo or a silicide.", "A random 162 steps were searched again on PET-MAD alone, about three times as hard and from another seed. In rev-vdW-DF2 its top was over 0.1 eV lower (about 14% of a typical barrier) in 24, and that much higher in 11. Only 10 of the lower ones were converged saddles that lead to the products, and those were at most 0.5 eV lower.", "As a test of the program alone, VASP made r²SCAN+rVV10 single points on the same structures for 1099 steps of smaller fragments without spin. Its barriers differed from our DFT code's by a mean 0.004 eV (0.6% of their mean size), and by at most 0.03."], "outcome": "The top is a saddle that was converged on DFT's forces, with a negative curvature along its mode. DFT relaxations from its two sides gave the structures before and after it. Those could stop at 0.05 eV/Å, so either may be a shelf and no true minimum.", "top_above_the_reactants_eV": {"rev-vdW-DF2": 1.35, "r²SCAN+rVV10": 1.23, "optB88-vdW": 1.52, "RPBE": 1.5, "range": "0.29 eV, 21% of their mean size (0.29 eV without RPBE)"}, "reaction_energy_eV": {"rev-vdW-DF2": 0.73, "r²SCAN+rVV10": 0.68, "optB88-vdW": 0.8, "RPBE": 0.74, "range": "0.12 eV, 16% of their mean size (0.12 eV without RPBE)", "signs": "agree"}, "rates": {"about": "By transition-state theory, at kT/h over the highest in free energy of the top and the two sides, with no tunnelling, diffusion or count of equivalent paths. Where two fragments meet, a constant is per site, and is to be multiplied by both coverages. The adsorbate's atoms vibrate harmonically on a rigid slab, with imaginary modes and those under 50 cm⁻¹ raised to that, which understates the entropy of what is loosely bound.", "°C": [200, 300, 400], "forward": {"rev-vdW-DF2_zero_point_change_to_the_top_eV": -0.17, "rev-vdW-DF2_prefactor_over_the_top_at_300_°C_per_s": "5.9e+12", "log10_rate_constant_per_s": {"rev-vdW-DF2": [0.1, 2.4, 4.0], "r²SCAN+rVV10": [1.4, 3.4, 4.9], "optB88-vdW": [-1.6, 1.0, 2.8], "RPBE": [-1.5, 1.1, 2.9], "range": [3.0, 2.4, 2.1], "range_without_RPBE": [3.0, 2.4, 2.1]}}, "backward": {"rev-vdW-DF2_zero_point_change_to_the_top_eV": -0.01, "rev-vdW-DF2_prefactor_over_the_top_at_300_°C_per_s": "1.5e+12", "log10_rate_constant_per_s": {"rev-vdW-DF2": [5.7, 6.8, 7.6], "r²SCAN+rVV10": [6.4, 7.4, 8.1], "optB88-vdW": [4.6, 5.9, 6.8], "RPBE": [4.1, 5.5, 6.5], "range": [2.3, 1.9, 1.6], "range_without_RPBE": [1.8, 1.5, 1.3]}}}, "in_rev-vdW-DF2": {"apart": {"cyclo[CCCH2CHCHCHCHCH]*": "C to 1 Al and 1 Ir (×2); C to 1 Ir (×3)", "cyclo[CCCH2CCHCHCHCH]*": "C to 1 Al and 1 Ir (×2); C to 1 Ir (×3)", "H*": "H to 1 Ir"}, "along_the_path": {"before": {"eV_against_the_top_on_the_structures_mesh": -1.22, "parting_C6–H7_Å": 1.09, "bonded": "C to 2 Al and 1 Ir (×2); C to 1 Ir (×4); C to 1 Al and 1 Ir"}, "top": {"eV_against_the_top_on_the_structures_mesh": 0.0, "parting_C6–H7_Å": 1.7, "bonded": "C to 2 Al and 1 Ir (×2); C to 1 Ir (×4); H to 1 Ir; C to 1 Al"}, "after": {"eV_against_the_top_on_the_structures_mesh": -0.23, "parting_C6–H7_Å": 2.37, "bonded": "C to 2 Al and 1 Ir (×2); C to 1 Al and 1 Ir; H to 1 Ir; C to 1 Al; C to 1 Ir (×3)"}}, "at_the_top": {"bonds_to_the_slab_Å": {"C1–Ir(s)": [2.08], "C1–Al(s)": [2.23, 2.37], "C2–Ir(s)": [2.1], "C2–Al(s)": [2.21, 2.55], "C6–Ir(s)": [2.15], "H7–Ir(s)": [1.64], "C8–Al(s)": [2.48], "C10–Ir(s)": [2.32], "C12–Ir(s)": [2.3], "C14–Ir(s)": [2.22]}, "own_bonds_Å": {"C1–C2": 1.38, "C2–C3": 1.52, "C3–C6": 1.51, "C6–C8": 1.38, "C8–C10": 1.46, "C10–C12": 1.44, "C1–C14": 1.43, "C12–C14": 1.48}, "bader_charge_e": -1.31, "bader_charges_e": {"C1": -0.6, "C2": -0.37, "C3": 0.07, "C6": -0.2, "C8": -0.17, "C10": -0.08, "C12": -0.07, "C14": -0.06}, "work_function_eV": {"clean": 5.22, "with_it": 4.15}, "d_band_centre_of_the_bonded_atoms_when_clean_eV": -1.69, "largest_move_of_a_slab_atom_Å": 0.33, "wavenumbers_cm-1": "849i 150 175 233 271 283 322 339 346 391 419 479 504 520 589 610 695 762 796 812 824 870 900 929 948 992 1012 1069 1131 1205 1211 1244 1294 1372 1410 1416 1469 1497 1939 2813 2922 2995 3011 3035 3041", "structure_Å": "C1 0.00 0.00 1.30; C2 1.20 -0.68 1.37; C3 2.14 -0.21 2.47; H4 1.58 0.13 3.36; H5 2.85 -0.99 2.76; C6 2.85 0.96 1.83; H7 4.50 0.61 1.56; C8 2.43 2.27 2.01; H9 3.24 3.03 1.91; C10 1.12 2.91 2.14; H11 1.20 3.94 2.49; C12 -0.22 2.43 2.07; H13 -0.95 3.11 2.52; C14 -0.74 1.04 1.96; H15 -1.52 0.77 2.67; Al(s) -0.54 -1.86 -0.07; Al(s) 1.34 0.74 -0.32; Ir(s) -1.31 0.71 -0.16; Ir(s) 2.13 -1.75 -0.18; Ir(s) 3.97 0.66 0.01; Al(s) 3.07 3.27 -0.17; Ir(s) 0.35 3.18 -0.03"}}, "run_times": ["a search for a fragment's poses with the learned potential PET-MAD (79 atoms): 495 s on 16 vCPUs (Intel Xeon).", "a search for a step's saddles with the learned potential PET-MAD (79 atoms): 491 s on 16 vCPUs (AMD EPYC).", "rev-vdW-DF2 search for a saddle and its ends in our DFT code, with the learned potential PET-MAD choosing the steps, 2 runs (79 atoms): 264 to 501 s each on 16 vCPUs (AMD EPYC).", "rev-vdW-DF2 relaxation of a slab in our DFT code (64 atoms): 18 s on 16 vCPUs (AMD EPYC).", "rev-vdW-DF2 single point on a slab in our DFT code, with a search for lower electronic states, 3 runs (64 to 79 atoms): 18 to 173 s each on 16 vCPUs (AMD EPYC).", "r²SCAN+rVV10 single point on a slab in our DFT code, with a search for lower electronic states, 2 runs (64 to 79 atoms): 67 to 175 s each on 16 vCPUs (AMD EPYC, Intel Xeon).", "optB88-vdW single point on a slab in our DFT code, with a search for lower electronic states, 2 runs (64 to 79 atoms): 24 to 50 s each on 16 vCPUs (AMD EPYC, Intel Xeon).", "RPBE single point on a slab in our DFT code, with a search for lower electronic states, 2 runs (64 to 79 atoms): 18 to 60 s each on 16 vCPUs (AMD EPYC, Intel Xeon).", "searches for saddles and their ends with a learned potential, and not DFT (79 atoms): 18 s on one shared H100.", "rev-vdW-DF2 force constants of an adsorbate by finite differences in our DFT code, 3 runs (79 atoms): 314 to 787 s each on 16 vCPUs (AMD EPYC, Intel Xeon)."]}